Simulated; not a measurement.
{"formula": "BaMoO4", "space_group": "I4_1/a", "property": "the electronic and static permittivities, Born charges and optical vibrations at Γ", "method": {"name": "the dielectric response, starting from the crystal as relaxed in LDA", "program": "our DFT code", "run_in": "LDA", "as_run": ["Our DFT code calculated the response to a field and the vibrations at Γ by perturbation theory in LDA, for the relaxed crystal."], "by_quantity": ["birefringence: LDA, of the electrons alone, at long wavelengths; in size", "refractive index: LDA, of the electrons alone, at long wavelengths"], "in_general": "Perturbation theory gives the electronic permittivity and, except in most magnets, the Born charges. Where it can't take the ground state's functional, another stands in. Harmonic vibrations give the ions' part. Against measurements, r²SCAN's electronic permittivity was typically 5% off (HSE06's 2%), at worst 31% high or 66% low, and the top frequency 3%. Across 120 crystals, r²SCAN's static permittivity was typically 4% off below 20, and 21% above. Our DFT code gives the electrons' response and force constants. A repeat uses VASP. Our own scripts take slopes where runs give only forces or Berry phases, impose symmetry and sum rules, find the modes, and apply Gonze and Lee's formulas."}, "notes": ["Our DFT code calculated the response to a field and the vibrations at Γ by perturbation theory in LDA, for the relaxed crystal."], "structure": {"origin_choice": 2, "cell": {"a": 5.515, "c": 12.362}, "sites": [["Ba", "4a", 0, 0.25, 0.125], ["Mo", "4b", 0, 0.25, 0.625], ["O", "16f", 0.1303, 0.0187, 0.7048]], "relaxed_in": "LDA", "starting_structure": "a measured one from the Crystallography Open Database"}, "values": {"electronic_permittivity": 3.79, "static_permittivity": 9.7, "refractive_index": 1.947, "birefringence": 0.001, "lowest_optical_vibration_at_Γ_in_cm⁻¹": 71, "highest_vibration_at_Γ_without_the_longitudinal_shift_in_cm⁻¹": 905, "highest_vibration_at_Γ_with_the_longitudinal_shift_in_cm⁻¹": 915}, "notes_on_the_results": {"notes": ["Electronic permittivity ε∞, with the ions held: 3.79 in the plane of a and b and 3.79 along c, with a mean of 3.79. Well below the gap and above the vibrations, the mean gives a refractive index of 1.947, and the birefringence is 0.001, with the lower index for a field along c.", "Born charges in e, as means over directions: Ba +3.11, Mo +4.14, O −1.81 (principal values −3.37, −1.19 and −0.87).", "Static permittivity, with the ions free and the cell held: 10.4 in the plane of a and b and 8.21 along c, with a mean of 9.66. Of the 5.87 that the ions add to the mean, 2.36 comes from the vibration at 103 cm⁻¹ (kinetic energy 75% O and 21% Ba), 1.15 from that at 154 cm⁻¹ (42% O, 33% Ba and 26% Mo) and 0.85 from that at 138 cm⁻¹ (53% Ba, 33% Mo and 14% O). The polar vibrations' mean frequency, weighted by what each adds and taken over inverse squares, is 135 cm⁻¹.", "Optical vibrations at Γ, without the longitudinal shift, run from 71 to 905 cm⁻¹, and number 33. The lowest one's kinetic energy is 57% Mo, 22% O and 21% Ba, and the highest one's 100% O. With the field that a long polar wave brings, the highest frequency in any direction is 915 cm⁻¹, and that vibration's kinetic energy is 80% O and 20% Mo."]}, "run_times": {"this_calculation": ["Our DFT code, LDA DFPT Γ-point phonons, permittivity and Born charges with their ground state (12 atoms, 4×4×4 k-mesh): 91 s on 16 vCPUs (Intel Xeon)."]}}